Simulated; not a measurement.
{"formula": "CsPuH2F6", "space_group": "C2/c", "property": "band gap", "method": {"name": "HSE06, without phonons or spin–orbit coupling", "program": "dft", "known_error": "We have no test on such magnets, and in our tests on four magnetic dioxides of actinides HSE06 missed the measured gap by 0.3 eV on average."}, "notes": ["Whether the gap is direct is judged in the zone of the magnetic cell, which is twice as large as the crystal's primitive cell and folds its bands.", "Spin–orbit coupling, which is left out, splits a partly filled f shell, and may change this gap markedly.", "The remaining notes are on the crystal's structure and ground state.", "A partly filled 5f shell has several states in r²SCAN, and a calculation can end in one that is up to 0.1 eV per atom above the lowest, with another gap and another ranking of the magnetic orders.", "r²SCAN puts the filled 5f levels of plutonium too high and the empty ones too low, so the real gap may be much wider than r²SCAN's, as it was by 1.5 to 2 eV in our tests of three dioxides.", "r²SCAN can choose the wrong magnetic order, or give one to a crystal that really has none."], "caution": "The crystal's structure or ground state is in some doubt; see the notes after the results.", "values": {"band_gap_eV": 3.65, "gap_type": "direct", "least_direct_gap_eV": 3.65, "band_gap_with_spin_orbit_eV": null}, "structure": {"cell": {"a": 8.914, "b": 9.826, "c": 7.277, "beta": 99.03}, "sites": [["Cs", "4e", 0, 0.1347, 0.25], ["Pu", "4e", 0, 0.5699, 0.25], ["H", "8f", 0.2119, 0.1386, 0.6648], ["F", "8f", 0.0612, 0.3859, 0.0683], ["F", "8f", 0.1669, 0.2513, 0.7019], ["F", "8f", 0.2424, 0.0397, 0.6206]], "relaxed_in": "r²SCAN", "starting_structure": "a calculated one from the Alexandria database"}, "ground_state": {"method": "r²SCAN", "program": "dft", "energy_above_hull_meV_per_atom": 63, "band_gap_eV": 0.84, "band_gap_with_spin_orbit_eV": 0.71, "magnetic_order": "antiferromagnetic"}, "notes_on_the_results": {"notes": ["HSE06 with spin–orbit coupling isn't set up here for magnets. The change that the coupling makes in r²SCAN would leave a gap of 3.52 eV, but what it does to this partly filled shell there needn't hold in HSE06.", "The remaining notes are on the crystal's structure and ground state.", "The ground state's moments on plutonium are the spins alone, without the orbital moments that spin–orbit coupling brings. The real moments on plutonium, and their order, may be quite different, or they may vanish.", "In its magnetic order, a distortion strains the crystal by up to 0.7% and shifts atoms by up to 0.06 Å, which is averaged out in the structure that is given.", "The ground state's band edges weren't searched for again with spin–orbit coupling, so its gap with that may be too wide."]}, "run_times": {"this_property": ["HSE06 single point with band energies, 2 runs (40 atoms, 12 k-points, bands at 6 k-points, spin-polarised): 23 to 27 min each on 32 vCPUs (Intel Xeon).", "PBEsol+U single point, 2 runs (40 atoms, 9 k-points, spin-polarised): 70 s to 13 min each on 4 vCPUs (Intel Xeon).", "PBEsol+U search for the lowest filling of the orbitals (40 atoms, 9 k-points, spin-polarised, light settings): 14 min on 4 vCPUs (Intel Xeon).", "Together these used 28 vCPU-hours."]}}